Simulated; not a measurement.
{"formula": "Ba2Sr6RhPt", "space_group": "Fm-3m", "property": "magnetic moments under pressure", "method": {"name": "r²SCAN, from cells of slightly less and more volume with the shape and atoms relaxed, at 0 K", "program": "dft", "known_error": "In our tests of r²SCAN on three strongly magnetic metals, the net moment's fall with pressure was within 12% of the measured one in two of them, but three times too small in YFe₂, and in 29 crystals whose d ln m/d ln V was 1 or more, another meta-GGA found no magnetic order in half, and typically differed by a factor of two in the rest."}, "notes": ["The values leave out spin–orbit coupling."], "caution": "Some of these results are doubtful; see the notes after them.", "values": {"log_moment_slope_with_log_volume": null, "hydrostatic_bulk_modulus_GPa": 20.5}, "structure": {"cell": {"a": 12.152}, "sites": [["Ba", "8c", 0.25, 0.25, 0.25], ["Sr", "24e", 0.2483, 0, 0], ["Rh", "4a", 0, 0, 0], ["Pt", "4b", 0.5, 0.5, 0.5]], "relaxed_in": "r²SCAN", "starting_structure": "a calculated one from the Alexandria database"}, "ground_state": {"method": "r²SCAN", "program": "dft", "energy_above_hull_meV_per_atom": 51, "magnetic_order": "ferromagnetic"}, "notes_on_the_results": {"notes": ["With 2% less and more volume (steps of 0.02 in ln V), and the shape and atoms relaxed, in the same magnetic order, the pressure changes by +0.41 and −0.41 GPa, which is a bulk modulus of 20.5 GPa.", "The integral of the spin density's size, which is 0.28 μB per atom, changes by −8.80% when squeezed and by +3.48% when stretched. Those make no single slope, as where the spin state changes. The squeezed side alone gives a d ln m/d ln V of 4.40 and the stretched side 1.74, and neither counts as a result.", "The remaining notes are on the crystal's structure and ground state.", "DFT often gives a metal weak moments that the real one lacks, so this one's may not be real."]}, "run_times": {"this_property": ["r²SCAN relaxation in a fixed cell, 3 runs (10 atoms, 6×6×6 k-mesh, spin-polarised, 2 steps): 28 to 34 s each on 16 vCPUs (Intel Xeon), summing to 93 s."]}}